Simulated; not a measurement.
{"step": "Ru(EtCp)(dmpd)* → Ru(CH3C(CH)CHC(CH2)CH3)(EtCp)* + H*", "covered_by": "NH*, 6 in the cell, or 3.8 a nm²", "abbreviations": {"dmpd": "2,4-dimethylpentadienyl, C7H11", "EtCp": "ethylcyclopentadienyl, C7H9"}, "face": "Ru(0001)", "about": "Part of a network of reactions for the thermal atomic layer deposition of Ru on itself. The slab was cut from the crystal at rev-vdW-DF2's lattice (a = 2.711, c = 4.276 Å), and is 6.4 Å thick, with its lowest 50% of atoms held. In rev-vdW-DF2's tests of this slab with Cl, CO and an adatom, a finer k-mesh than the energies' moved an energy of adsorption by up to 0.01 eV (0.5%), a wider cell (where the site was the same) by 0.01 eV (0.6%), and more held layers by 0.07 eV (3.3%), where the percentages are of those energies' mean size.", "method": "Plane-wave PAW DFT in our DFT code. rev-vdW-DF2 made the structures and vibrations, from starts that learned potentials proposed, and r²SCAN+rVV10, optB88-vdW and RPBE are single points on those structures. optB88-vdW is close kin to rev-vdW-DF2, so their agreement shows little. RPBE has no dispersion, so it binds large fragments too weakly, to the slab and to each other. A star marks what is adsorbed. Energies are electronic, with no zero-point energy unless they say so. PET-MAD ran with D3 dispersion. The slab is Ru100, with its lowest 50 atoms held, in a cell of 1.59 nm² by 25 Å, with a dipole correction. Its k-mesh is 2×2 shifted for structures and 3×3 shifted for energies, which are extrapolated from a Gaussian smearing of 0.2 eV. Each energy had a search for lower electronic states. rev-vdW-DF2's also tested for a magnet, and the other methods have spin only where it found one. In a bond or a structure the slab's atoms are marked (s) and the layer's (l), and z is from the slab's highest atom under the layer alone. Atoms count as bonded within 1.22 times the sum of their covalent radii plus 0.1 Å, and hollows of different stacking aren't told apart. Wavenumbers are with the slab held still, so by the reduced mass the stretch of a bond to one of its atoms is too low, by up to about half where that atom is much the lighter. The layer is held still too, so the stretch of a heavy atom's bond to one of its light atoms can be several times too low. The layer's copies are spectators, and whatever the equation names is added to them. Every structure has that same count, which stay whole on the slab but are arranged anew, and its energy is taken against the layer alone, as its own search arranged it, which needn't be the lowest way. What is added can squeeze the spectators into the rest of a small cell, which can cost more than on a wide face at this coverage. Only a metal atom that is added, bare or in a complex, may bond to spectators, and not if one of its ligands is their like. Any other bond to one counts as another species, and so as another step. Whether such a layer would form, or last at a process's temperature, isn't tested here. Each reactant and product is at its lowest found, in a cell of its own with the whole layer. But Ru(EtCp)(dmpd)* was sought by landing the free molecule, so a lower form may lie behind a barrier. A path may pass through such a form, and the values still count from the given one.", "the_layer_alone_in_rev-vdW-DF2": {"copies_by_their_bonds": {"N to 3 Ru": 6}}, "search": "The learned potential PET-MAD began 18 scans and 40 guesses with the bonds half made, tried tops in 80 further arrangements of the spectators, and refined the lowest. DFT tried 3 of its lowest paths, and a lower one may exist. Moves between sites, of the spectators too, are taken to be faster than the step.", "known_errors": ["Against 15 barriers of small molecules on Ru, Rh, Ir and NiAl, derived from measurements (three are those of functionals that match molecular beams, one of them RPBE), the mean absolute error was 0.41 eV (46% of the mean size) in rev-vdW-DF2, 0.50 (55%) in r²SCAN+rVV10, 0.35 (39%) in optB88-vdW and 0.16 (18%) in RPBE. On average rev-vdW-DF2 put the 7 from the gas 0.56 eV (77%) too low, the 5 splittings on the surface 0.29 eV (31%) too low and the 3 recombinations 0.28 eV (22%) too high. In rev-vdW-DF2, 29 differences between them of over 0.2 eV (0.87 on average) were 58% off, and 86% had the right sign. So rev-vdW-DF2 missed our pass mark (0.2 eV and 25%, with differences under 50% off and 85% right in sign). RPBE met it. Trends between faces are barely tested. No measured case had a halogen, a precursor or a large ligand, or was on Mo or a silicide.", "In all 26 whole reactions that were checked against tabulated enthalpies (of metal halides, carbonyls and RuO₄), all four methods put the way from the gaseous precursor to the film too far uphill, by a mean 1.6 to 1.9 eV a molecule (47% to 57% of the mean size). Their spread doesn't show this error, and how it's shared among the steps is unknown.", "That check is of clean faces. Among spectators only two values were checked, water's binding among O on Ru and CO's barrier to burning among O on Rh (with 0.44 of a layer, against the measured 0.5), and the mean absolute error was 0.18 eV (20% of the mean size) in rev-vdW-DF2, 0.33 (37%) in r²SCAN+rVV10, 0.18 (21%) in optB88-vdW and 0.27 (30%) in RPBE. These are too few for a pass.", "A lower arrangement may exist. A fragment that is no step's reactant has seldom had such a start.", "Of 161 random states and tops on covered faces, a search twice as long from another seed found one lower by over 0.1 eV for 29 (18%), by 1.12 eV at most, and only a higher one for 25. It found one for 1 of the 2 that had none.", "In 14 random cases with no spin in the narrower cells, VASP's r²SCAN+rVV10 gave the saddles' heights over their two ends within 0.008 eV of this program's on average (1.0% of their mean size), and 0.04 eV at worst."], "outcome": "The top is a saddle that was converged on DFT's forces, with a negative curvature along its mode. DFT relaxations from its two sides gave the structures before and after it. Those could stop at 0.05 eV/Å, so either may be a shelf and no true minimum.", "top_above_the_reactants_eV": {"covered": {"rev-vdW-DF2": 0.65, "r²SCAN+rVV10": 0.57, "optB88-vdW": 0.82, "RPBE": 1.49, "range": "0.92 eV, 104% of their mean size (0.25 eV without RPBE)"}, "clean": {"rev-vdW-DF2": 0.38, "r²SCAN+rVV10": 0.36, "optB88-vdW": 0.55, "RPBE": 1.07}}, "top_above_the_free_molecule_eV": {"covered": {"rev-vdW-DF2": -0.25, "r²SCAN+rVV10": -0.65, "optB88-vdW": -0.13, "RPBE": 2.66, "range": "3.31 eV, 359% of their mean size (0.52 eV without RPBE)", "signs": "differ, but only by RPBE's"}, "clean": {"rev-vdW-DF2": -1.12, "r²SCAN+rVV10": -1.58, "optB88-vdW": -0.94, "RPBE": 1.69}}, "rise_of_the_top_from_the_clean_face_eV": {"rev-vdW-DF2": 0.86, "r²SCAN+rVV10": 0.92, "optB88-vdW": 0.82, "RPBE": 0.97, "range": "0.15 eV, 17% of their mean size (0.10 eV without RPBE)", "signs": "agree"}, "rates": {"about": "By transition-state theory, at kT/h over the highest in free energy of the top and the two sides, with no tunnelling, diffusion or count of equivalent paths. Where two fragments meet, a constant is per site, and is to be multiplied by both coverages. The adsorbate's atoms vibrate harmonically on a rigid slab, with imaginary modes and those under 50 cm⁻¹ raised to that, which understates the entropy of what is loosely bound. They leave out the layer's own vibrations and the entropy of its arrangements. The products apart have no energy here, so no rise to them is counted.", "°C": [200, 300, 400], "forward": {"rev-vdW-DF2_zero_point_change_to_the_top_eV": -0.24, "rev-vdW-DF2_prefactor_over_the_top_at_300_°C_per_s": "2.0e+12", "log10_rate_constant_per_s": {"rev-vdW-DF2": [7.8, 8.7, 9.3], "r²SCAN+rVV10": [8.7, 9.4, 9.9], "optB88-vdW": [6.0, 7.2, 8.0], "RPBE": [-1.0, 1.4, 3.0], "range": [9.7, 8.0, 6.9], "range_without_RPBE": [2.7, 2.2, 1.9]}}, "from_the_gas": {"about": "Of an ideal gas that is trapped at every collision, and then either leaves or takes this step, on 15 sites a nm². It assumes a free way to where the path begins, which may be a ready hole in the layer, so the real chance may be orders of magnitude lower.", "collisions_per_site_and_s_at_10_Pa": [4700.0, 4300.0, 4000.0], "log10_chance_per_collision_if_the_way_in_is_free": {"rev-vdW-DF2": [-0.6, -1.4, -1.9], "r²SCAN+rVV10": [0.0, 0.0, 0.0], "optB88-vdW": [-1.9, -2.5, -2.8], "RPBE": [-31.6, -27.0, -23.7], "range": [31.6, 27.0, 23.7], "range_without_RPBE": [1.9, 2.5, 2.8]}}}, "in_rev-vdW-DF2": {"apart": {"Ru(EtCp)(dmpd)*": "C to 1 Ru (×2); C to 2 Ru; H to 1 Ru"}, "along_the_path": {"before": {"eV_against_the_top_on_the_structures_mesh": -0.66, "parting_C2–H3_Å": 1.12, "bonded": "no bond to the slab"}, "top": {"eV_against_the_top_on_the_structures_mesh": 0.0, "parting_C2–H3_Å": 1.46, "bonded": "C to 3 Ru; H to 1 Ru (×2); C to 1 Ru (×4)"}, "after": {"eV_against_the_top_on_the_structures_mesh": -0.95, "parting_C2–H3_Å": 2.79, "bonded": "C to 3 Ru; H to 3 Ru; C to 1 Ru (×4)"}}, "at_the_top": {"bonds_to_the_slab_Å": {"C2–Ru(s)": [2.12, 2.28, 2.4], "H3–Ru(s)": [1.8], "C5–Ru(s)": [2.51], "C10–Ru(s)": [2.22], "C12–Ru(s)": [2.23], "C13–Ru(s)": [2.4], "H15–Ru(s)": [1.93]}, "own_bonds_Å": {"Ru1–C2": 2.51, "Ru1–H3": 2.01, "Ru1–C5": 2.19, "C2–C5": 1.46, "C5–C6": 1.51, "Ru1–C10": 2.36, "C5–C10": 1.47, "Ru1–C12": 2.35, "C10–C12": 1.53, "Ru1–C13": 2.14, "C12–C13": 1.47, "C12–C16": 1.52, "C20–C24": 1.53, "Ru1–C27": 2.22, "C24–C27": 1.5, "Ru1–C28": 2.19, "C27–C28": 1.43, "Ru1–C30": 2.16, "C28–C30": 1.44, "Ru1–C32": 2.19, "C30–C32": 1.44, "Ru1–C34": 2.2, "C27–C34": 1.44, "C32–C34": 1.43}, "bader_charge_e": -0.35, "bader_charges_e": {"Ru1": 0.68, "C2": -0.34, "C5": -0.12, "C6": 0.03, "C10": -0.17, "C12": -0.13, "C13": -0.26, "C16": 0.03, "C20": 0.02, "C24": 0.06, "C27": -0.08, "C28": -0.1, "C30": -0.1, "C32": -0.09, "C34": -0.11}, "work_function_eV": {"the_layer_alone": 4.18, "with_it": 3.21}, "wavenumbers_cm-1": "456i 30 46 47 77 85 91 107 143 160 181 184 205 220 223 242 246 270 272 301 325 338 352 370 387 394 401 424 438 446 521 561 578 600 606 654 734 758 786 790 803 810 831 851 853 868 888 891 929 965 969 982 1002 1003 1005 1011 1022 1033 1046 1064 1080 1119 1152 1185 1193 1212 1232 1243 1266 1293 1320 1339 1340 1345 1348 1362 1362 1376 1405 1411 1413 1419 1429 1437 1441 1453 2456 2738 2856 2864 2913 2916 2921 2931 2975 2983 2996 3006 3012 3020 3023 3117 3123 3137 3142", "to_the_nearest_spectators_Å": ["H18–H(l) 2.24", "H8–N(l) 2.60", "H8–N(l) 3.15"], "structure_Å": "Ru1 0.00 0.00 3.38; C2 -1.66 0.26 1.52; H3 -0.67 -0.81 1.67; H4 -2.55 -0.25 1.97; C5 -1.25 1.43 2.29; C6 -2.27 2.19 3.12; H7 -3.10 1.53 3.40; H8 -2.70 3.02 2.54; H9 -1.81 2.59 4.04; C10 0.10 2.00 2.14; H11 0.17 2.98 2.61; C12 1.48 1.33 2.15; C13 1.79 -0.10 2.21; H14 2.71 -0.36 2.73; H15 1.38 -0.94 1.55; C16 2.53 2.17 2.87; H17 2.65 1.83 3.91; H18 2.27 3.24 2.87; H19 3.52 2.07 2.37; C20 -0.43 -4.12 3.59; H21 0.04 -4.48 4.52; H22 0.36 -3.80 2.89; H23 -0.96 -4.96 3.12; C24 -1.41 -2.98 3.87; H25 -1.92 -2.70 2.93; H26 -2.21 -3.32 4.55; C27 -0.77 -1.76 4.49; C28 0.62 -1.57 4.78; H29 1.41 -2.27 4.55; C30 0.79 -0.27 5.37; H31 1.73 0.15 5.72; C32 -0.51 0.34 5.48; H33 -0.73 1.31 5.93; C34 -1.46 -0.57 4.93; H35 -2.53 -0.41 4.84; Ru(s) -3.26 -0.45 -0.12; Ru(s) -1.87 1.83 -0.11; Ru(s) -0.52 -0.51 -0.10; Ru(s) 0.90 1.89 0.07; Ru(s) 2.17 -0.46 -0.14; H(l) 3.58 4.91 2.16; N(l) -1.78 5.03 1.18; N(l) -4.66 5.05 1.14"}}, "notes": ["In RPBE the reactant lies above the free molecule at this structure, so barriers and rates from that state mean little there."], "doubts": ["The barrier to getting through the layer from the gas has no estimate here, and may be what limits this step."], "run_times": ["a search for a fragment's layers with the learned potential PET-MAD (162 atoms): 2,599 s on 16 vCPUs (AMD EPYC).", "anneals by molecular dynamics, and relaxations with a learned potential, and not DFT (112 atoms): 93 s on one shared H100.", "relaxations with a learned potential, and not DFT (112 atoms): 1 s on one shared H100.", "rev-vdW-DF2 relaxation of a slab in our DFT code, 4 runs (112 atoms): 84 to 139 s each on 16 vCPUs (AMD EPYC).", "rev-vdW-DF2 single point on a slab in our DFT code, with a search for lower electronic states, 4 runs (112 to 147 atoms): 97 to 1,168 s each on 16 vCPUs (AMD EPYC).", "a search for a fragment's poses with the learned potential PET-MAD (135 atoms): 786 s on 16 vCPUs (AMD EPYC).", "a search for a step's saddles with the learned potential PET-MAD, 2 runs (135 to 147 atoms): 1,940 to 2,009 s each on 16 vCPUs (AMD EPYC).", "a search for a fragment's poses among spectators with the learned potential PET-MAD (147 atoms): 831 s on 16 vCPUs (Intel Xeon).", "rev-vdW-DF2 search for a saddle and its ends in our DFT code, with the learned potential PET-MAD choosing the steps (147 atoms): 2,824 s on 16 vCPUs (AMD EPYC).", "r²SCAN+rVV10 single point on a slab in our DFT code, with a search for lower electronic states, 2 runs (112 to 147 atoms): 444 to 775 s each on 16 vCPUs (AMD EPYC, Intel Xeon).", "optB88-vdW single point on a slab in our DFT code, with a search for lower electronic states, 2 runs (112 to 147 atoms): 148 to 426 s each on 16 vCPUs (AMD EPYC, Intel Xeon).", "RPBE single point on a slab in our DFT code, with a search for lower electronic states, 2 runs (112 to 147 atoms): 122 to 680 s each on 16 vCPUs (AMD EPYC, Intel Xeon).", "rev-vdW-DF2 force constants of an adsorbate by finite differences in our DFT code, 6 runs (147 atoms): 1,547 to 4,173 s each on 16 vCPUs (AMD EPYC, Intel Xeon)."]}